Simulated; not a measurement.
{"formula": "RbCeS2", "space_group": "R-3m", "property": "magnetic ordering temperature, exchange couplings and magnons", "method": {"name": "r²SCAN+rVV10 fit to collinear orders' energies, with a classical Monte Carlo", "program": "The DFT code and UppASD 6.0.2", "known_error": "Our tests had too few crystals with such spins to give its error."}, "notes": ["These values belong to the calculated collinear order, which may well not be the real one, and another order would have others.", "The couplings are from the energies of collinear orders, with the relaxed crystal held. 14 runs were made, in cells of up to 16 atoms. The k-meshes have 40 to 100 points.", "The Curie–Weiss temperature is much rougher than an ordering temperature, and can have the wrong sign where couplings compete.", "With the same couplings, quantum spins S would have mean-field and Curie–Weiss temperatures (S + 1)/S times as large as these classical ones.", "The remaining notes are on the crystal's structure and ground state.", "r²SCAN leaves the 4f electron of trivalent Ce at the Fermi level, which can make an insulator a metal. A partly filled 4f shell has several states in r²SCAN, and a calculation can end in one that is up to 0.1 eV per atom above the lowest.", "r²SCAN+rVV10 can choose the wrong magnetic order, or give one to a crystal that really has none."], "caution": "Some of these results are doubtful; see the notes after them.", "values": {"curie_temperature_K": null}, "structure": {"cell": {"a": 4.243, "c": 22.773}, "sites": [["Rb", "3a", 0, 0, 0], ["Ce", "3b", 0, 0, 0.5], ["S", "6c", 0, 0, 0.2331]], "relaxed_in": "r²SCAN+rVV10", "starting_structure": "a measured one from the Crystallography Open Database"}, "ground_state": {"method": "r²SCAN+rVV10", "program": "dft", "energy_above_hull_meV_per_atom": 0, "magnetic_order": "ferromagnetic", "kind_of_order_is_decided_in_this_method": false}, "notes_on_the_results": {"notes": ["Because of the f moments of Ce, none of the figures below is given as a value.", "They are fitted to E = −Σ J e·e over pairs of unit vectors, so a positive J favours parallel spins. There are 4 couplings, out to 8.5 Å, which take in those of longer bonds. Of the couplings, 1 is too small to tell from none, and taken as none. The fit misses the energies by 0.00 meV per spin, where those energies span 0.20 meV per spin. The spins are Ce 1.0 μB, by the orders' net moments. Spin–orbit coupling is left out, and the functional describes the f moments of Ce badly, so what follows may be far from the truth.", "The chief couplings in meV, each with the first atom's number of such neighbours: Ce–Ce +0.05 (6 at 7.35 Å), 0.00 (6 at 7.98 Å), −0.01 (6 at 8.49 Å).", "All of one atom's couplings add up to: Ce +0.23 meV.", "Cooled in UppASD, the model ends in a spiral or canted state, 0.04 meV per spin below this order. That gain is 26.1% of the cooled state's energy. In that state the Ce–Ce pairs at 7.98 Å that are parallel in this order have a mean cosine of 0.00, and the Ce–Ce pairs at 8.49 Å that are parallel in this order have a mean cosine of −0.50.", "In a classical Monte Carlo (UppASD) the cooled state orders at 0.72 K, against 1.2 K in mean field. That state isn't the collinear order that was calculated. In one direction its order has next to no stiffness, since its layers or chains are hardly coupled or since couplings cancel, and a lone layer or chain of such spins never quite orders. So the Monte Carlo's figure is only an estimate: the temperature at which the order spreads across the finite sample that was simulated, or across one of its layers. Whether and where the real crystal orders would depend on its anisotropy and on quantum fluctuations, which are left out. The Curie–Weiss temperature is +0.89 K.", "The remaining notes are on the crystal's structure and ground state.", "The magnetic order is undecided, since the lowest states are too close to rank with confidence.", "The gap depends on the order: in r²SCAN+rVV10 and on the same k-points, another state, with opposed spins and no net moment, has a gap that is 0.07 eV wider.", "Beside the open 4f shell of trivalent Ce, the gap in r²SCAN+rVV10 usually opens at the 4f levels, and one of this size was typically a third of HSE06's in our tests."]}, "run_times": {"this_property": ["r²SCAN+rVV10 single point, 6 runs (8 atoms, spin-polarised): from 34 s (100 k-points) to 65 s (80 k-points) on 4 vCPUs (AMD EPYC), summing to 5.1 min.", "r²SCAN+rVV10 single point, 8 runs (16 atoms, spin-polarised): from 38 s (40 k-points) to 57 s (48 k-points) on 16 vCPUs (AMD EPYC), summing to 5.8 min.", "UppASD, classical Heisenberg Monte Carlo temperature scan with the model's ground state (1 spin and 9 couplings per cell, supercells of some thousands of spins): 48 s on 16 vCPUs (AMD EPYC).", "Together these used 2.1 vCPU-hours."]}}